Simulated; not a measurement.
{"formula": "CaPtCuSi2", "space_group": "I-4m2", "property": "Bader charges", "method": {"name": "r²SCAN, with Bader's analysis of the density", "program": "our DFT code", "known_error": "In our tests on over 100 crystals, our DFT code's and VASP's mean charges of an element differed by 0.01 e in the median, and by about 0.3 e at most, in perchlorates, where our DFT code's match a calculation with all the electrons."}, "notes": ["A Bader charge is not an oxidation state: in a salt it's usually smaller, and in an alloy it also counts how the atoms share the space.", "Our own script averages the atoms' charges, and gives any maximum of the density on a bond between two like atoms of a non-metal or metalloid to those atoms.", "Electrons between the atoms, as in an electride, count as an atom's unless the density has a maximum there.", "The values leave out spin–orbit coupling."], "structure": {"cell": {"a": 4.116, "c": 9.878}, "sites": [["Ca", "2a", 0, 0, 0], ["Pt", "2c", 0, 0.5, 0.25], ["Cu", "2d", 0, 0.5, 0.75], ["Si", "4e", 0, 0, 0.379]], "relaxed_in": "r²SCAN", "starting_structure": "a calculated one from the Alexandria database"}, "values": {"mean_charges_e": {"Ca": 1.41, "Pt": -1.61, "Cu": -0.12, "Si": 0.16}, "mean_basin_volumes_Å3": {"Ca": 12.8, "Pt": 24.2, "Cu": 14.2, "Si": 16.3}}, "ground_state": {"method": "r²SCAN", "program": "our DFT code", "energy_above_hull_meV_per_atom": 13, "magnetic_order": "none"}, "run_times": {"this_property": ["Our DFT code, r²SCAN single point with Bader charges (5 atoms, 1,125 k-points): 21 s on 4 vCPUs (AMD EPYC)."]}}